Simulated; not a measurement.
{"formula": "Hf2ZrFe9", "space_group": "R-3m", "property": "magnetocrystalline anisotropy and orbital moments", "method": {"name": "r²SCAN with spin–orbit coupling, in the projected form, by second variation, summed by tetrahedra, without the spins' canting", "program": "dft", "known_error": "On 20 ferromagnetic metals in our tests, given their measured structures and orders, it had the measured easy direction for 16 and the anisotropy constant within a factor of two for 10, but another order can reverse its sign. r²SCAN has no unique form for spins that can tilt. On 60 random magnets with small cells, in the DFT code but with smearing, older PAW data and coarser k-meshes, the spin–orbit part in its multicollinear form, which we trust less, differed from the projected form's by a median of 21%, and had the other sign for 6."}, "notes": ["With so heavy an element, second variation can be a third off a self-consistent result.", "The anisotropy is for 0 K, and includes the dipolar energy. We haven't tested the orbital moments against measurements.", "An element's sites are numbered as they come in the structure.", "The remaining notes are on the crystal's structure and ground state.", "r²SCAN puts the magnetic metals Cr, Fe and Co too low in energy beside many of their compounds, so one that has been made can seem unstable, most of all where that element is among its competing phases.", "r²SCAN can give a metal moments that are too large, or that the real one lacks, and can choose the wrong order."], "values": {"anisotropy_constant_MJ_per_m3": -0.38, "anisotropy_energy_meV_per_magnetic_atom": -0.044, "easy_plane_at_right_angles_to": "c", "direction_is_clear_of_the_k_point_error": true, "field_that_turns_it_out_of_the_plane_T": 0.76, "spin_magnetisation_T": 1.25, "orbital_moments_μB": {"spins along c": {"Hf": -0.052, "Zr": -0.018, "Fe1": 0.058, "Fe2": 0.045, "Fe3": 0.044}, "spins along a": {"Hf": -0.046, "Zr": -0.022, "Fe1": 0.041, "Fe2": 0.044, "Fe3": 0.046}}}, "structure": {"cell": {"a": 4.946, "c": 23.863}, "sites": [["Hf", "6c", 0, 0, 0.1422], ["Zr", "3a", 0, 0, 0], ["Fe", "3b", 0, 0, 0.5], ["Fe", "6c", 0, 0, 0.3331], ["Fe", "18h", 0.1656, 0.8344, 0.2495]], "relaxed_in": "r²SCAN", "starting_structure": "a calculated one from the Alexandria database"}, "ground_state": {"method": "r²SCAN", "program": "dft", "energy_above_hull_meV_per_atom": 25, "magnetic_order": "ferrimagnetic"}, "notes_on_the_results": {"notes": ["Spin–orbit coupling is added to the collinear state by second variation. In r²SCAN the spin moments within atomic spheres are Hf −0.57, Zr −0.61, Fe1 2.33, Fe2 2.63, Fe3 2.49 μB. The magnetic atoms are taken to be those of Fe1, Fe2 and Fe3.", "The spins lie in the plane at right angles to c. Along c they cost 0.044 meV per magnetic atom more, so K = −0.378 MJ/m³, to within about 0.016 from the k-points and how they are summed.", "In meV per magnetic atom, the energy along a less that along c is made of −0.064 from spin–orbit coupling in second variation with smearing, +0.002 from removing the smearing and +0.017 from the dipolar fields between the atoms (without a sample's shape). Half the change in each element's spin–orbit energy is Hf +0.044, Zr −0.017, Fe −0.085. That splits what two elements cause together equally between them, and would add up to the first part if second order were exact.", "Orbital moments are means over a site's atoms, projected on orthogonalised (Löwdin) atomic orbitals, in second variation, and positive where parallel to the atom's spin.", "As a magnet it has no easy axis, and so no magnetic hardness.", "The dipolar part is summed over the spin density of the run without spin–orbit coupling. It leaves out each atom's field on itself, taking an atom to be all the points that lie nearest to it. With touching spheres as the atoms, it would be +0.018 meV per magnetic atom, in place of +0.017.", "In its projected form, r²SCAN sees the spin density only along the direction that is being tested, so a tilt of the spins away from that direction has no exchange field. Symmetry lets the spins cant when they lie along some of these directions. The projected form leaves out the energy of that canting, which can exceed the whole anisotropy, and reverse its sign.", "The finest k-mesh has 2,048 points. The directions' energies are summed on it by tetrahedra, which have no smearing but converge more slowly with the k-mesh. The density, the spin and orbital moments and the elements' shares have a Gaussian smearing of 0.1 eV. The PAW data and the cutoff, of 561 eV, are the defaults of the DFT code."]}, "run_times": {"this_property": ["r²SCAN single point (12 atoms, 256 k-points, spin-polarised): 21 s on 4 vCPUs (Intel Xeon).", "NumPy and SciPy, dipolar sum over the spin density: 6 s on 4 vCPUs (Intel Xeon).", "r²SCAN single point with force-theorem magnetic anisotropy, continued from the converged state (12 atoms, 256 k-points, 2,048-point k-mesh for the non-self-consistent bands, spin-polarised): 4.5 min on 4 vCPUs (Intel Xeon).", "Together these used 20 vCPU-minutes."]}}